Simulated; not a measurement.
{"formula": "Mg3Ni6Ga2", "space_group": "Im-3m", "property": "relaxed structure and formation energy", "method": {"name": "r²SCAN", "program": "dft", "known_error": "On alloys and other crystals with few anions or none in our tests, it missed measured formation enthalpies by 0.05 eV per atom and volumes by 1.5% on average. Its competing phases and elements may have used any of our builds. Put on one zero, their energies agreed within 0.13 meV per atom in nine of ten, but about one magnetic run in fifty ended in another state."}, "notes": ["A learned potential took the relaxation's first steps, and DFT finished it. No distortion of lower symmetry was looked for, except any that an order of spins or orbitals brings, so the crystal may be unstable against one.", "The hull is built from a list of measured and predicted phases of these elements, in the same method. Most of those were relaxed by a learned potential and then loosely by DFT, which in a few left the potential's cell as it was.", "In our tests the cohesive energies of 22 transition metals missed by 0.4 eV per atom on average, and a compound carries its elements' errors in proportion.", "The states at the Fermi level are averaged over about 0.1 eV.", "The formation energy is relative to hcp Mg, ferromagnetic fcc Ni and α-Ga.", "Our list of phases has no other structure of this formula, so none was compared."], "structure": {"cell": {"a": 8.475}, "sites": [["Mg", "12e", 0.2904, 0, 0], ["Ni", "24h", 0, 0.3382, 0.3382], ["Ga", "8c", 0.25, 0.25, 0.25]], "relaxed_in": "r²SCAN", "before_relaxation": {"source": "a calculated one from the Alexandria database", "space_group": "Im-3m", "cell": {"a": 8.569}, "sites": [["Mg", "12e", 0.2888, 0, 0], ["Ni", "24h", 0, 0.3391, 0.3391], ["Ga", "8c", 0.25, 0.25, 0.25]]}}, "values": {"formation_energy_eV_per_atom": -0.266, "energy_above_hull_meV_per_atom": 52, "cohesive_energy_eV_per_atom": 3.79, "band_gap_eV": 0.0, "states_at_fermi_level_per_eV_per_atom": 0.47, "unenhanced_sommerfeld_coefficient_mJ_per_K2_per_mol_of_atoms": 1.11, "density_g_per_cm3": 6.16, "volume_Å3_per_atom": 13.83, "magnetic_order": "none", "dimensions_of_bonding": 3, "is_polar": false, "nearest_neighbours_Å": {"Ni–Ga": 2.37, "Mg–Ni": 2.63}, "neighbours": {"Mg": "8 Ni (4 at 2.63 and 4 at 2.89 Å) and 4 Ga at 3.02 Å", "Ni": "2 Ga at 2.37 Å, 6 Ni (4 at 2.45 and 2 at 2.74 Å) and 4 Mg (2 at 2.63 and 2 at 2.89 Å)", "Ga": "6 Ni at 2.37 Å and 6 Mg at 3.02 Å [distorted icosahedron]"}, "shortest_distances_of_other_pairs_Å": {"Mg–Mg": 3.48}, "lowest_mixture_of_other_formulas": [{"formula": "Mg2Ni3Ga", "space_group": "R-3m", "share_of_atoms": 0.818, "formation_energy_eV_per_atom": -0.326, "structure_is_from": "OQMD"}, {"formula": "Ni3Ga", "space_group": "Pm-3m", "share_of_atoms": 0.182, "formation_energy_eV_per_atom": -0.278, "structure_is_from": "the Materials Project"}], "energy_above_that_mixture_meV_per_atom": 52}, "notes_on_the_results": {"notes": ["No lower state came from starting with parallel or opposed spins. The first, coarse run had moments, which died in the relaxation."]}, "run_times": {"relaxation_and_ground_state": ["The learned potential PET-OMat, first guess at the structure, which DFT may not use (22 atoms): 12 s on 4 vCPUs (AMD EPYC).", "r²SCAN single point, 7 runs (22 atoms): from 15 s (5×5×5 k-mesh, light settings) to 34 s (5×5×5 k-mesh, spin-polarised, light settings) on 4 vCPUs (Intel Xeon), summing to 3.1 min.", "r²SCAN single point, 5 runs (spin-polarised, light settings): from 17 s to 52 s (both of those: 22 atoms, 5×5×5 k-mesh) on 16 vCPUs (Intel Xeon), summing to 2.6 min.", "r²SCAN relaxation, 2 runs (22 atoms, 5×5×5 k-mesh, spin-polarised): 11 s (7 steps) and 30 s (6 steps) on 16 vCPUs.", "r²SCAN single point with band energies (22 atoms, 6×6×6 k-mesh, bands at 47 k-points): 17 s on 16 vCPUs (Intel Xeon).", "Together these used 70 vCPU-minutes."]}}